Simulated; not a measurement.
{"formula": "CsF", "space_group": "Fm-3m", "property": "the electronic and static permittivities, Born charges and optical vibrations at Γ", "method": {"name": "the dielectric response, starting from the crystal as relaxed in r²SCAN+D4", "program": "our DFT code", "run_in": "r²SCAN+D4", "as_run": ["Our DFT code calculated the response to a field by perturbation theory in r²SCAN, and the vibrations at Γ from displacements in r²SCAN+D4, for the relaxed crystal."], "by_quantity": ["birefringence: r²SCAN, of the electrons alone, at long wavelengths; in size", "electronic permittivity: r²SCAN", "refractive index: r²SCAN, of the electrons alone, at long wavelengths"], "in_general": "Perturbation theory gives the electronic permittivity and, except in most magnets, the Born charges. Where it can't take the ground state's functional, another stands in. Harmonic vibrations give the ions' part. Against measurements, r²SCAN's electronic permittivity was typically 5% off (HSE06's 2%), at worst 31% high or 66% low, and the top frequency 3%. Across 120 crystals, r²SCAN's static permittivity was typically 4% off below 20, and 21% above. Our DFT code gives the electrons' response and force constants. A repeat uses VASP. Our own scripts take slopes where runs give only forces or Berry phases, impose symmetry and sum rules, find the modes, and apply Gonze and Lee's formulas."}, "notes": ["Our DFT code calculated the response to a field by perturbation theory in r²SCAN, and the vibrations at Γ from displacements in r²SCAN+D4, for the relaxed crystal."], "structure": {"cell": {"a": 5.996}, "sites": [["Cs", "4a", 0, 0, 0], ["F", "4b", 0.5, 0.5, 0.5]], "relaxed_in": "r²SCAN+D4", "starting_structure": "a measured one from the Crystallography Open Database"}, "values": {"electronic_permittivity": "2.28 (in r²SCAN)", "static_permittivity": 8.2, "refractive_index": "1.511 (in r²SCAN)", "birefringence": "0 (in r²SCAN)", "lowest_optical_vibration_at_Γ_in_cm⁻¹": 127, "highest_vibration_at_Γ_without_the_longitudinal_shift_in_cm⁻¹": 127, "highest_vibration_at_Γ_with_the_longitudinal_shift_in_cm⁻¹": 240}, "notes_on_the_results": {"notes": ["Electronic permittivity ε∞, with the ions held: 2.28. Well below the gap and above the vibrations, the mean gives a refractive index of 1.511.", "Born charges in e, as means over directions: Cs +1.31, F −1.31.", "Static permittivity, with the ions free and the cell held: 8.20. The ions' part comes from the vibration at 127 cm⁻¹, whose kinetic energy is 87% F and 13% Cs.", "Optical vibrations at Γ, without the longitudinal shift, in cm⁻¹: 127* (×3). Those marked * are infrared-active. With the field that a long polar wave brings, the highest frequency in any direction is 240 cm⁻¹."]}, "run_times": {"this_calculation": ["Our DFT code, r²SCAN+D4 finite-difference Γ-point phonons with their ground state (2 atoms, 6×6×6 k-mesh): 22 s on 4 vCPUs (Intel Xeon).", "Our DFT code, r²SCAN DFPT permittivity and Born charges with their ground state (2 atoms, 6×6×6 k-mesh): 13 s on 4 vCPUs (Intel Xeon).", "Together these used 2.3 vCPU-minutes."]}}